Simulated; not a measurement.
{"formula": "Na2Sc2HfSe6", "space_group": "C2/m", "property": "electric field gradients and quadrupole couplings", "method": {"name": "r²SCAN+rVV10", "program": "dft", "known_error": "In our tests on 74 crystals, 83 quadrupole couplings of various elements lay typically 10% from the measured ones, and within 25% four times in five, though small ones can be far off."}, "notes": ["The gradients are for atoms at rest. Vzz is the tensor's principal value of largest size. A coupling is the size of eQVzz/h, for the isotope's tabulated quadrupole moment Q (Stone, IAEA, INDC(NDS)-0833, 2021). A site's number counts its element's sites in the structure's order.", "Spin–orbit coupling is left out, which can move the gradients at and beside Hf. In our tests it moved some heavy elements' by next to nothing, and Bi's in Bi₂Se₃ by over half.", "The remaining notes are on the crystal's structure and ground state.", "The gap in r²SCAN+rVV10 is typically 20 to 30% too narrow, by our tests.", "With spin–orbit coupling a gap in r²SCAN+rVV10 is usually too narrow, so it needn't be nearer the real one than the gap without."], "caution": "Some of these results are doubtful; see the notes after them.", "structure": {"cell": {"a": 6.681, "b": 11.554, "c": 7.266, "beta": 108}, "sites": [["Na", "4g", 0, 0.1678, 0], ["Sc", "4h", 0, 0.3329, 0.5], ["Hf", "2c", 0, 0, 0.5], ["Se", "4i", 0.2563, 0, 0.2801], ["Se", "8j", 0.2395, 0.164, 0.7208]], "relaxed_in": "r²SCAN+rVV10", "starting_structure": "a calculated one from the Alexandria database"}, "values": {"sites": {"Na": {"Vzz_1e21_V_per_m2": -0.194, "asymmetry": 0.14, "Vzz_axis": "at 42° to its shortest bond (to Se)", "isotope": "23Na", "quadrupole_coupling_size_MHz": 0.488, "highest_NQR_line_MHz": 0.245}, "Sc": {"Vzz_1e21_V_per_m2": -0.37, "asymmetry": 0.94, "isotope": "45Sc", "quadrupole_coupling_size_MHz": 1.95, "highest_NQR_line_MHz": 0.378}, "Hf": {"Vzz_1e21_V_per_m2": -2.84, "asymmetry": 0.63, "isotope": "177Hf", "quadrupole_coupling_size_MHz": 231, "highest_NQR_line_MHz": 47.5}, "Se1": {"Vzz_1e21_V_per_m2": -0.55, "asymmetry": 0.53}, "Se2": {"Vzz_1e21_V_per_m2": 1.28, "asymmetry": 0.95}}}, "ground_state": {"method": "r²SCAN+rVV10", "program": "dft", "energy_above_hull_meV_per_atom": 5, "magnetic_order": "none"}, "notes_on_the_results": {"notes": ["Where the asymmetry is near 1, Vzz's sign and axis say little."]}, "run_times": {"this_property": ["r²SCAN+rVV10 single point with electric field gradients (11 atoms, 180 k-points): 16 s on 16 vCPUs (Intel Xeon)."]}}